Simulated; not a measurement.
{"formula": "Sc3Ir4Sn", "space_group": "R-3m", "property": "Bader charges", "method": {"name": "r²SCAN, with Bader's analysis of the density", "program": "our DFT code", "known_error": "In our tests on over 100 crystals, our DFT code's and VASP's mean charges of an element differed by 0.01 e in the median, and by about 0.3 e at most, in perchlorates, where our DFT code's match a calculation with all the electrons."}, "notes": ["Sites are numbered by element in the order of the structure's list, and are given only where an element's atoms differ by 0.05 e or more.", "A Bader charge is not an oxidation state: in a salt it's usually smaller, and in an alloy it also counts how the atoms share the space.", "Our own script averages the atoms' charges, and gives any maximum of the density on a bond between two like atoms of a non-metal or metalloid to those atoms.", "Electrons between the atoms, as in an electride, count as an atom's unless the density has a maximum there.", "The values leave out spin–orbit coupling."], "caution": "The crystal's structure or ground state is in some doubt; see the notes after the results.", "structure": {"cell": {"a": 4.541, "c": 22.371}, "sites": [["Sc", "3a", 0, 0, 0], ["Sc", "6c", 0, 0, 0.2491], ["Ir", "6c", 0, 0, 0.1233], ["Ir", "6c", 0, 0, 0.3742], ["Sn", "3b", 0, 0, 0.5]], "relaxed_in": "r²SCAN", "starting_structure": "a calculated one from the Alexandria database"}, "values": {"mean_charges_e": {"Sc": 1.64, "Ir": -1.42, "Sn": 0.74}, "charges_of_unlike_sites_e": {"Ir1": -1.38, "Ir2": -1.46}, "mean_basin_volumes_Å3": {"Sc": 9.4, "Ir": 22.4, "Sn": 15.5}}, "ground_state": {"method": "r²SCAN", "program": "our DFT code", "energy_above_hull_meV_per_atom": 51, "magnetic_order": "ferromagnetic"}, "notes_on_the_results": {"notes": ["The remaining notes are on the crystal's structure and ground state.", "DFT often gives a metal weak moments that the real one lacks, so this one's may not be real.", "Spin–orbit coupling takes the ground state's density of states at the Fermi level from 0.39 to 0.48 per eV per atom."]}, "run_times": {"this_property": ["Our DFT code, r²SCAN single point with Bader charges (8 atoms, 864 k-points, spin-polarised): 21 s on 16 vCPUs (AMD EPYC)."]}}